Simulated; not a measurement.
{"title": "On bare α-Al₂O₃(0001), one Al atom takes 3 Cl and then 1 PMe₃", "sort": "ligand addition", "process": "A model of a step in thermal atomic layer etching. Materials and reagents are varied systematically, so this pair needn't be a known or workable etch.", "surface": "bare α-Al₂O₃(0001). The reacting atom is one of the top Al atoms, chosen for its low coordination. It starts with 3 O as neighbours.", "notation": "Each energy is that of its equation's right side less the left, so it's negative where energy is released. What isn't in square brackets is a gas. PMe₃ is trimethylphosphine.", "series": [{"series": "On oxides, a metal atom takes 3 Cl and then 1 PMe₃", "what_changes": "the surface", "here": "bare α-Al₂O₃(0001)"}, {"series": "On bare α-Al₂O₃(0001), one Al atom takes 3 Cl and then 1 of a neutral base", "what_changes": "the ligand", "here": "PMe₃"}, {"series": "On bare α-Al₂O₃(0001), one Al atom takes 3 Cl and then one PMe₃ after another", "what_changes": "their number", "here": 1}], "method": {"slab": "The slab was cut from the bulk crystal, with 4 Al–O₃–Al layers, of which the lowest is held. Its back is bare and relaxed. For this record DFT relaxed all but the 35 held atoms of the slab's 140 (Al₅₆O₈₄), in a periodic cell of 12.58 by 12.58 Å at 120° (1.37 nm²) that is 27.5 Å high.", "dft": "Plane-wave PAW DFT in our DFT code, with a cutoff of 570 eV (around which the plane waves fade out), the Γ point alone, Gaussian smearing of 0.02 eV and a dipole correction. Each gas is one molecule in a box, at the same cutoff. Structures were converged on r²SCAN+rVV10's own forces, to 0.03 eV/Å unless a doubt says otherwise, by our optimiser, in which a learned potential only chooses the next point. Each energy is then a single point with a search for lower electronic states, magnetic ones included. The values in HSE06-D3(BJ), rev-vdW-DF2, RPBE and ωB97M-V are such single points on r²SCAN+rVV10's structures, and not those methods' own minima or saddles. RPBE has no dispersion term, so can put a state that dispersion binds, as it does a large adsorbed molecule, far too high.", "search": "Each changed surface was searched with the potential PET-MAD-S 1.6, learned from r²SCAN without spin, with D3(BJ) added, in 480 to 960 relaxations from random starts, short hot dynamics, ligands placed anew, hops of anions and hops of protons. Only forms in which every ligand is whole and bonded to the reacting atom, and no other metal atom has moved by over 1.6 Å, were counted. Those counts include a deeper search, from new starts and with more moves of anions, for the surface with 3 Cl on its Al atom and 3 H on its O atoms, the surface with 3 Cl and 1 PMe₃ on its Al atom and 3 H on its O atoms and the surface without its Al atom and with 3 H in its place. Some of its starts had the Cl and OH where other ligands' searches had put them. The vacancy was also searched without the limit on moves, which gained 0.1 eV at most. Molecules' shapes and spins were searched with the learned potential OrbMol-v2. DFT relaxed the lowest one or few of each, and its own lowest is given. A lower form may exist.", "crystal": "The bulk crystal is Al₂O₃ in the space group R-3c, relaxed in r²SCAN+rVV10, with a 5×5×5 mesh of k-points."}, "known_errors": ["This sort of step hasn't been checked against measurements on surfaces.", "A search with twice the effort and another seed led DFT to a form of one of the changed surfaces over 0.1 eV lower in 11 of 46 repeated cases (by up to 1.33 eV). Those repeats were made without any deeper search. On halides, slabs with 1.5 to 2.1 times the atoms changed 12 cases' energies by 0.076 eV on average (2.1% of their mean size), and by at most 0.22. VASP, on the same structures and where it found the same total moments, changed 26 cases' energies by 0.035 eV on average (1.3% of their mean size), and by at most 0.18. A finer k-mesh changed 24 cases' energies by 0.007 eV on average (0.2% of their mean size), and by at most 0.08.", "With two or more ligands on the atom, one search alone can miss a far lower form. ", "Molecules and crystals passed our check of the changes between like cases, against measured or tabulated enthalpies, which include the vibrations that these energies lack. r²SCAN+rVV10's mean errors, with their shares of the enthalpies' mean size, were 0.17 eV (5%) for 19 sublimations of halides, 0.10 eV (9%) for 13 gaseous dimers and adducts, 0.31 eV (33%) for 9 gas reactions that each exchange two to four F for Cl (half of it from InF₃ alone) and 0.33 eV (35%) for 4 reactions that form gaseous acetylacetonates. In the first two groups its values mostly lie above the enthalpies. On r²SCAN+rVV10's structures the four shares were 4, 8, 50 and 52% in HSE06-D3(BJ); 11, 10, 39 and 46% in rev-vdW-DF2; 43, 42, 41 and 53% in RPBE; 4, 5, 35 and 24% in ωB97M-V.", "Energies are electronic ones, extrapolated to no smearing, with no zero-point, thermal or entropy terms and no spin–orbit coupling. They hold for this slab and coverage, and the slab's size wasn't varied for this case.", "These are differences between minima. No barrier was calculated, nor any decomposition of the ligands, and each gas is the one written molecule, though some would condense or form larger ones."], "values": [{"quantity": "energy to take up the last ligand", "definition": "[the surface with 3 Cl on its Al atom and 3 H on its O atoms] + PMe₃ → [the surface with 3 Cl and 1 PMe₃ on its Al atom and 3 H on its O atoms]", "eV": {"r²SCAN+rVV10": 1.08, "HSE06-D3(BJ)": 0.87, "rev-vdW-DF2": 1.09, "RPBE": 1.79, "ωB97M-V": 1.12}, "agreement": "The 4 methods with dispersion agree on the sign, and span 0.25 eV, or 23% of r²SCAN+rVV10's value. RPBE, without dispersion, has the same sign as r²SCAN+rVV10."}, {"quantity": "energy for the atom to leave with its ligands", "definition": "[the surface with 3 Cl and 1 PMe₃ on its Al atom and 3 H on its O atoms] → [the surface without its Al atom and with 3 H in its place] + AlCl₃(PMe₃)", "eV": {"r²SCAN+rVV10": 2.89, "HSE06-D3(BJ)": 3.24, "rev-vdW-DF2": 2.63, "RPBE": 1.05, "ωB97M-V": 2.94}, "agreement": "The 4 methods with dispersion agree on the sign, and span 0.61 eV, or 21% of r²SCAN+rVV10's value. RPBE, without dispersion, has the same sign as r²SCAN+rVV10."}, {"quantity": "energy of the whole removal from this site", "definition": "[the starting surface] + 3 HCl + PMe₃ → [the surface without its Al atom and with 3 H in its place] + AlCl₃(PMe₃)", "eV": {"r²SCAN+rVV10": -3.06, "HSE06-D3(BJ)": -2.94, "rev-vdW-DF2": -2.73, "RPBE": -2.48, "ωB97M-V": -2.8}, "agreement": "The 4 methods with dispersion agree on the sign, and span 0.33 eV, or 11% of r²SCAN+rVV10's value. RPBE, without dispersion, has the same sign as r²SCAN+rVV10."}, {"quantity": "energy of the whole removal from the bulk crystal", "definition": "[one Al atom's share of the bulk crystal] + 3 HCl + PMe₃ → AlCl₃(PMe₃) + 1.5 H₂O", "eV": {"r²SCAN+rVV10": -0.14, "HSE06-D3(BJ)": -0.17, "rev-vdW-DF2": -0.16, "RPBE": -0.78, "ωB97M-V": 0.04}, "agreement": "The 4 methods with dispersion disagree on the sign, and span 0.21 eV, or 150% of r²SCAN+rVV10's value. RPBE, without dispersion, has the same sign as r²SCAN+rVV10."}], "notes": ["With 3 Cl, the Al atom has moved 5.6 Å from its site.", "In the search for the surface with 3 Cl and 1 PMe₃ on its Al atom and 3 H on its O atoms, the learned potential met a form 2.88 eV below its own lowest, in which a ligand was no longer bonded to the reacting atom, and which DFT didn't calculate. That form was passed over, so the state may be metastable.", "With 3 Cl and 1 PMe₃, the Al atom has moved 4.6 Å from its site, and is already partly removed.", "With 3 Cl and 1 PMe₃, a ligand is mainly bonded to a neighbouring Al atom.", "In r²SCAN+rVV10 the last PMe₃'s uptake costs energy. Only forms that hold it on this Al atom were counted, so that state may be a forced one, whose energy includes the cost of opening the site, or a lower form was missed. The bonds that tie the atom to the surface fall from 3 to 1."], "states": {"about": "All of these are r²SCAN+rVV10's, unless a key names another method. An atom's number is its place in the cell, and a bonded neighbour is any atom within about 1.3 times the sum of the covalent radii. A slab's gap and edges are those of the whole thin slab at its k-points, surface states and underside included, so they aren't the material's own. Where a molecule has no bound empty level, its LUMO is a state of its box. The dipole is the whole cell's, and is positive where its positive end is on top. Numbers differ from state to state. Positions are those of the reacting atom, its ligands and their bonded neighbours, or of the atoms around a vacancy, with the vacuum along +z.", "each": [{"state": "the starting surface", "formula": "Al₅₆O₈₄", "bonded_neighbours_Å": {"Al139": "O130 1.69, O126 1.69, O118 1.69"}, "bonds_that_tie_it_to_the_surface_Å": {"Al139": [1.69, 1.69, 1.69]}, "bader_charges_e": {"Al139": 2.55}, "gap_eV": {"r²SCAN+rVV10": 5.37, "HSE06-D3(BJ)": 6.18}, "band_edges_from_the_vacuum_eV": {"r²SCAN+rVV10": {"highest_filled": -6.65, "lowest_empty": -1.28}, "HSE06-D3(BJ)": {"highest_filled": -7.37, "lowest_empty": -1.19}}, "dipole_e_Å": 0.01, "positions_Å": "O118 10.56 3.56 12.62; O126 8.71 5.81 12.62; O130 7.69 3.08 12.62; Al139 8.98 4.15 12.76"}, {"state": "the surface with 3 Cl on its Al atom and 3 H on its O atoms", "formula": "Al₅₆H₃O₈₄Cl₃", "other_starts_relaxed_by_dft_lie_higher_by_eV": [0.71, 1.08], "bonded_neighbours_Å": {"Al139": "O129 1.87, O115 1.88, O122 1.88, Cl144 2.38, Cl143 2.39, Cl146 2.40", "H141": "O130 0.97", "H142": "O118 0.96", "H145": "O126 0.96"}, "bonds_that_tie_it_to_the_surface_Å": {"Al139": [1.87, 1.88, 1.88]}, "ligands'_bonds_to_metal_atoms_Å": ["Cl: Cl143–Al138 2.25, Cl143–Al139 2.39", "Cl: Cl144–Al136 2.25, Cl144–Al139 2.38", "Cl: Cl146–Al135 2.25, Cl146–Al139 2.40"], "rise_from_its_starting_place_Å": 1.1, "bader_charges_e": {"Al139": 2.55, "Cl143": -0.84, "Cl144": -0.84, "Cl146": -0.84, "sum over the ligands": -2.52}, "gap_eV": {"r²SCAN+rVV10": 5.41, "HSE06-D3(BJ)": 6.24}, "dipole_e_Å": -0.27}, {"state": "the surface with 3 Cl and 1 PMe₃ on its Al atom and 3 H on its O atoms", "formula": "Al₅₆PC₃H₁₂O₈₄Cl₃", "other_starts_relaxed_by_dft_lie_higher_by_eV": [0.06, 0.43, 1.02, 1.09], "bonded_neighbours_Å": {"Al139": "O123 1.78, Cl156 2.15, Cl158 2.38, Cl159 2.68, P143 2.42", "H141": "O118 0.96", "H142": "O126 0.97", "H157": "O130 0.96"}, "bonds_that_tie_it_to_the_surface_Å": {"Al139": [1.78]}, "ligands'_bonds_to_metal_atoms_Å": ["PMe₃: P143–Al139 2.42", "Cl: Cl156–Al139 2.15", "Cl: Cl158–Al137 2.23, Cl158–Al139 2.38", "Cl: Cl159–Al136 2.19, Cl159–Al139 2.68"], "rise_from_its_starting_place_Å": 2.08, "bader_charges_e": {"Al139": 2.45, "P143": 1.52, "Cl156": -0.82, "Cl158": -0.85, "Cl159": -0.84, "sum over the ligands": -2.42}, "gap_eV": {"r²SCAN+rVV10": 5.32, "HSE06-D3(BJ)": 6.17}, "band_edges_from_the_vacuum_eV": {"r²SCAN+rVV10": {"highest_filled": -6.27, "lowest_empty": -0.95}, "HSE06-D3(BJ)": {"highest_filled": -7.05, "lowest_empty": -0.89}}, "dipole_e_Å": 0.21, "positions_Å": "O118 10.49 3.58 12.59; O123 4.98 2.58 13.16; O126 8.71 5.80 12.59; O130 7.61 3.12 12.52; Al136 5.40 0.81 13.27; Al137 4.49 5.74 13.05; Al139 5.00 3.17 14.84; H141 10.69 3.28 13.48; H142 8.95 4.87 12.71; P143 2.91 2.69 15.96; C144 2.12 1.09 15.67; C145 1.62 3.93 15.68; C146 3.24 2.75 17.75; H147 2.01 0.93 14.60; H148 1.14 1.10 16.14; H149 2.73 0.30 16.09; H150 0.70 3.59 16.16; H151 1.45 4.08 14.61; H152 1.93 4.88 16.11; H153 3.64 3.72 18.02; H154 2.32 2.57 18.31; H155 3.97 1.98 18.00; Cl156 6.98 3.41 15.66; H157 7.51 3.30 13.46; Cl158 4.56 5.47 15.26; Cl159 5.42 0.59 15.45"}, {"state": "PMe₃", "formula": "PC₃H₉", "bader_charges_e": {"P1": 1.6}}, {"state": "the surface without its Al atom and with 3 H in its place", "formula": "Al₅₅H₃O₈₄", "bonded_neighbours_Å": {"H140": "O130 0.96", "H141": "O126 0.97", "H142": "O118 0.96", "O130": "H140 0.96, Al111 1.80, Al102 1.89", "O118": "H142 0.96, Al107 1.80, Al104 1.89", "O126": "H141 0.97, Al112 1.79, Al105 1.86"}, "gap_eV": {"r²SCAN+rVV10": 5.38, "HSE06-D3(BJ)": 6.21}, "dipole_e_Å": 0.02, "positions_Å": "O118 10.51 3.57 12.57; O126 8.73 5.80 12.60; O130 7.70 3.14 12.57; H140 7.38 3.18 13.48; H141 8.92 4.85 12.69; H142 10.59 3.30 13.48"}, {"state": "AlCl₃(PMe₃)", "formula": "AlPC₃H₉Cl₃", "other_starts_relaxed_by_dft_lie_higher_by_eV": [0.0], "bonded_neighbours_Å": {"Al1": "Cl2 2.12, Cl4 2.12, Cl3 2.12, P5 2.40"}, "bader_charges_e": {"Al1": 2.44, "Cl2": -0.84, "Cl3": -0.84, "Cl4": -0.84, "P5": 1.55}, "homo_lumo_gap_eV": {"r²SCAN+rVV10": 6.62, "HSE06-D3(BJ)": 6.85}, "positions_Å": "Al1 7.62 9.76 7.57; Cl2 9.21 10.77 6.58; Cl3 6.32 8.66 6.31; Cl4 6.69 10.85 9.13; P5 8.77 8.03 8.76; C6 9.70 6.93 7.66; C7 9.98 8.68 9.95; C8 7.65 6.97 9.71; H9 10.43 7.51 7.10; H10 9.01 6.47 6.96; H11 10.21 6.15 8.23; H12 10.49 7.87 10.47; H13 10.71 9.29 9.42; H14 9.46 9.31 10.67; H15 7.10 7.58 10.42; H16 8.20 6.19 10.24; H17 6.94 6.51 9.03"}, {"state": "HCl", "formula": "HCl", "bonded_neighbours_Å": {"H1": "Cl2 1.28"}, "bader_charges_e": {"H1": 0.29, "Cl2": -0.29}}, {"state": "H₂O", "formula": "H₂O", "bonded_neighbours_Å": {"H1": "O2 0.96"}, "bader_charges_e": {"H1": 0.57, "O2": -1.14}}]}, "run_times": ["r²SCAN+rVV10 relaxation in our DFT code, with the learned potential PET-MAD choosing the steps, 11 runs (140 to 159 atoms): 36 to 173 s each on 16 vCPUs (AMD EPYC, Intel Xeon).", "r²SCAN+rVV10 single point in our DFT code, with a search for lower electronic states, 11 runs (140 to 159 atoms): 47 to 168 s each on 16 vCPUs (AMD EPYC, Intel Xeon, Intel Xeon 6975P-C).", "search for low forms with the learned potential PET-MAD and D3(BJ), 21 runs (142 to 170 atoms): 1,371 to 8,160 s each on 16 vCPUs (AMD EPYC, Intel Xeon).", "search for low forms with the learned potential PET-MAD and D3(BJ) (140 atoms): 2,277 s on 32 vCPUs (Intel Xeon).", "rev-vdW-DF2 single point in our DFT code, with a search for lower electronic states, 5 runs (140 to 159 atoms): 32 to 62 s each on 16 vCPUs (AMD EPYC, Intel Xeon).", "RPBE single point in our DFT code, with a search for lower electronic states, 5 runs (140 to 159 atoms): 20 to 82 s each on 16 vCPUs (AMD EPYC, Intel Xeon).", "HSE06-D3(BJ) single point in our DFT code, with a search for lower electronic states, 3 runs (140 to 142 atoms): 14 to 16 s each on one H200.", "ωB97M-V single point in our DFT code, with a search for lower electronic states, 2 runs (140 to 142 atoms): 20 to 26 s each on one H200.", "HSE06-D3(BJ) single point in our DFT code, with a search for lower electronic states (146 atoms): 258 s on 16 vCPUs (AMD EPYC).", "ωB97M-V single point in our DFT code, with a search for lower electronic states (146 atoms): 1,210 s on 16 vCPUs (Intel Xeon).", "HSE06-D3(BJ) single point in our DFT code, with a search for lower electronic states (159 atoms): 18 s on one H100.", "ωB97M-V single point in our DFT code, with a search for lower electronic states, 2 runs (142 to 159 atoms): 29 to 30 s each on one H100.", "search for a molecule's low forms with the learned potential OrbMol-v2, 4 runs (2 to 17 atoms): 8 to 41 s each on 8 vCPUs (AMD EPYC).", "r²SCAN+rVV10 relaxation of a molecule in our DFT code, with the learned potential OrbMol-v2 choosing the steps, 5 runs (2 to 17 atoms): 13 to 78 s each on 16 vCPUs (AMD EPYC, Intel Xeon).", "r²SCAN+rVV10 single point of a molecule in our DFT code, with a search for lower electronic states, 5 runs (2 to 17 atoms): 32 to 79 s each on 8 vCPUs (AMD EPYC, Intel Xeon).", "rev-vdW-DF2 single point of a molecule in our DFT code, with a search for lower electronic states, 4 runs (2 to 17 atoms): 18 to 61 s each on 8 vCPUs (AMD EPYC, Intel Xeon).", "RPBE single point of a molecule in our DFT code, with a search for lower electronic states, 4 runs (2 to 17 atoms): 9 to 28 s each on 8 vCPUs (AMD EPYC, Intel Xeon).", "HSE06-D3(BJ) single point of a molecule in our DFT code, with a search for lower electronic states, 3 runs (2 to 13 atoms): 17 to 32 s each on 8 vCPUs (AMD EPYC).", "ωB97M-V single point of a molecule in our DFT code, with a search for lower electronic states, 3 runs (2 to 13 atoms): 60 to 83 s each on 8 vCPUs (AMD EPYC).", "HSE06-D3(BJ) single point of a molecule in our DFT code, with a search for lower electronic states (17 atoms): 102 s on 16 vCPUs (Intel Xeon).", "ωB97M-V single point of a molecule in our DFT code, with a search for lower electronic states (17 atoms): 142 s on 16 vCPUs (AMD EPYC).", "r²SCAN+rVV10 single point of the bulk crystal in our DFT code, with a search for lower electronic states (10 atoms): 4 s on 16 vCPUs (AMD EPYC).", "rev-vdW-DF2 single point of the bulk crystal in our DFT code, with a search for lower electronic states (10 atoms): 5 s on 16 vCPUs (AMD EPYC).", "RPBE single point of the bulk crystal in our DFT code, with a search for lower electronic states (10 atoms): 4 s on 16 vCPUs (AMD EPYC).", "HSE06-D3(BJ) single point of the bulk crystal in our DFT code, with a search for lower electronic states (10 atoms): 13 s on one H200.", "ωB97M-V single point of the bulk crystal in our DFT code, with a search for lower electronic states (10 atoms): 15 s on one H200."]}